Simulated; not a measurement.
{"formula": "In3GaSb4", "space_group": "P-43m", "property": "surface energy and band edges", "of": {"face": "(2 1 0)", "termination": "half a plane of InGa, with Sb at 0.69 Å beneath it as cut"}, "method": {"name": "r²SCAN+rVV10 on a slab, with HSE06 for the band edges that are marked so", "program": "dft", "known_error": "In our tests on ten faces, ionisation energies were on average 0.4 eV off in HSE06 and 0.8 in r²SCAN, and up to 1.1 and 1.7 too low (MgO), and seven faces' affinities 0.3 and 0.4 eV off on average, and up to 0.9 and 1.2; the surface energy is untested."}, "notes": ["The band edges are the crystal's own, and leave out the face's states in the gap.", "The cut leaves half of one plane on each side, and a face that ends in a whole plane can have very different values.", "The cut breaks 6.5 In–Sb (2.81 Å) and 2.2 Ga–Sb (2.68 Å) bonds per nm², for the two new faces together.", "The slab is bare and stoichiometric. A learned potential (PET-OMat) chose its cut and starting positions, from which r²SCAN+rVV10 relaxed it, with its middle held. A reconstruction may have been missed.", "The remaining notes are on the crystal's structure and ground state.", "With spin–orbit coupling a gap in r²SCAN+rVV10 is usually too narrow, so it needn't be nearer the real one than the gap without."], "caution": "Some of these results are doubtful; see the notes after them.", "structure": {"cell": {"a": 6.418}, "sites": [["In", "3c", 0, 0.5, 0.5], ["Ga", "1a", 0, 0, 0], ["Sb", "4e", 0.2409, 0.2409, 0.2409]], "relaxed_in": "r²SCAN+rVV10", "starting_structure": "an ordered model of a disordered alloy, made by putting other elements into a structure from the Materials Project or the Crystallography Open Database and relaxing it with the learned potential PET-OMat", "slab": {"atoms": 96, "thickness_A": 17.2, "surface_cell": {"a": 12.84, "b": 14.35, "gamma": 90.0}}}, "values": {"surface_energy_J_per_m2": 0.77, "ionisation_energy_eV": 4.54, "electron_affinity_eV": 4.42, "ionisation_energy_hse06_eV": 4.64, "electron_affinity_hse06_eV": 4.24, "filled_surface_states_above_valence_top_eV": 0.21, "tensile_surface_stress_averaged_over_directions_N_per_m": 0.9, "outer_atoms_move_out_from_slab_middle_A": {"In": -0.83, "Ga": -1.27}}, "ground_state": {"method": "r²SCAN+rVV10", "program": "dft", "energy_above_hull_meV_per_atom": 12, "magnetic_order": "none"}, "notes_on_the_results": {"notes": ["Relaxing forms new In–In bonds of 2.96 Å.", "It moves In atoms by up to 1.5 Å, so the values are of a face that has rearranged, and may no longer end as it was cut.", "The values leave out spin–orbit coupling, which takes the crystal's gap from 0.11 to 0.00 eV, and can move both band edges. If it inverts the bands, the real face may have states that cross the gap.", "Another cut of this face gives 0.69 J/m², as the mean of its two sides.", "Another cut of this face gives 0.74 J/m², as the mean of its two sides.", "The remaining notes are on the crystal's structure and ground state.", "Another structure of this formula, one from Alexandria in space group I-42m, lies 7 meV per atom below the crystal.", "In r²SCAN+rVV10, a gap as narrow as this crystal's is often half the real one, or less."]}, "run_times": {"this_property": ["The learned potential PET-OMat, first guess at the structure, which DFT may not use (8 atoms): 9 s on 4 vCPUs (Intel Xeon).", "The learned potential PET-OMat, screening and relaxations of candidate slabs, 3 runs (at most 128 atoms): from 61 s (1 face) to 3.0 min (9 faces) on 16 vCPUs, summing to 5.1 min.", "r²SCAN+rVV10 single point, 18 runs: from 18 s (24 atoms, 25 k-points, cell with vacuum) to 8.3 min (96 atoms, 20 k-points, cell with vacuum) on 16 vCPUs, summing to 38 min.", "r²SCAN+rVV10 single point, 8 runs: from 13 s (8 atoms, 150 k-points) to 2.4 min (8 atoms, 828 k-points) on 4 vCPUs, summing to 5.2 min.", "r²SCAN+rVV10 relaxation in a fixed cell, 11 runs (cell with vacuum): from 14 s (16 atoms, 16 k-points, 4 steps) to 8.0 min (96 atoms, 9 k-points, 7 steps) on 16 vCPUs (AMD EPYC), summing to 26 min.", "r²SCAN+rVV10 single point with band energies, 5 runs (cell with vacuum): from 25 s (24 atoms, 25 k-points, bands at 11 k-points) to 12 min (96 atoms, 20 k-points, bands at 14 k-points) on 16 vCPUs (AMD EPYC), summing to 22 min.", "r²SCAN+rVV10 single point with band energies, 2 runs (8 atoms, bands at 1 k-point): 8 s (54 k-points) and 9 s (5×5×5 k-mesh) on 4 vCPUs (AMD EPYC).", "HSE06 single point with band energies, 2 runs (8 atoms, 54 k-points): 28 s (bands at 1 k-point) and 35 s (bands at 2 k-points) on 16 vCPUs (AMD EPYC).", "HSE06 single point, 3 runs (cell with vacuum): from 2.1 min (16 atoms, 9 k-points) to 33 min (32 atoms, 6 k-points) on 16 vCPUs (AMD EPYC), summing to 40 min.", "HSE06 single point, 2 runs (64 atoms, 4 k-points, cell with vacuum): 83 min to 3.3 h each on 32 vCPUs.", "Together these used 186 vCPU-hours.", "These runs were for 5 cuts of its faces together."]}}